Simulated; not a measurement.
{"formula": "Bi6GeTe10", "space_group": "R-3m", "property": "relaxed structure and formation energy", "method": {"name": "r²SCAN+rVV10", "program": "dft", "known_error": "On layered crystals in our tests, it missed measured formation enthalpies by 0.08 eV per atom and volumes by 1.9% on average. Its competing phases and elements may have used one too. Put on one zero, their energies agreed within 0.13 meV per atom in nine of ten, but about one magnetic run in fifty ended in another state."}, "notes": ["A learned potential took the relaxation's first steps, and DFT finished it. No distortion of lower symmetry was looked for, except any that an order of spins or orbitals brings, so the crystal may be unstable against one.", "The hull is built from a list of measured and predicted phases of these elements, in the same method. Most of those were relaxed by a learned potential and then loosely by DFT, which in a few left the potential's cell as it was.", "Without spin–orbit coupling, which lowers free atoms of Tl, Pb, Bi and Po, the cohesive energy is too high.", "A label such as Bi1 counts that element's sites, in the structure's order.", "The formation energy is relative to rhombohedral Bi, diamond Ge and trigonal Te.", "Our list of phases has no other structure of this formula, so none was compared.", "Without spin–orbit coupling, the gap in r²SCAN+rVV10 of a compound of Pb, Bi or Po can be far wider than the real one, as it is in PbTe and Bi₂Te₃.", "With spin–orbit coupling a gap in r²SCAN+rVV10 is usually too narrow, so it needn't be nearer the real one than the gap without."], "values": {"formation_energy_eV_per_atom": -0.24, "energy_above_hull_meV_per_atom": 7, "cohesive_energy_eV_per_atom": 2.85, "band_gap_eV": 0.76, "gap_is_direct": true, "least_direct_gap_eV": 0.76, "density_g_per_cm3": 7.49, "volume_Å3_per_atom": 33.95, "magnetic_order": "none", "formation_energy_with_spin_orbit_eV_per_atom": -0.17, "band_gap_with_spin_orbit_eV": 0.0, "states_at_fermi_level_with_spin_orbit_per_eV_per_atom": null, "dimensions_of_bonding": 2, "is_polar": false, "nearest_neighbours_Å": {"Ge–Te": 3.01, "Bi–Te": 3.06}, "neighbours": {"Bi1, Bi2 and Bi3": "6 Te at 3.06 to 3.27 Å [BiTe₆ octahedron, angles 84 to 92°]", "Ge": "6 Te at 3.01 Å [GeTe₆ octahedron, angles 87 to 93°]", "Te1, Te3 and Te5": "3 Bi at 3.06 Å", "Te2": "6 Bi at 3.25 Å", "Te4": "3 Ge at 3.01 Å and 3 Bi at 3.27 Å"}, "lowest_mixture_of_other_formulas": [{"formula": "Bi2Te3", "space_group": "R-3m", "share_of_atoms": 0.784, "formation_energy_eV_per_atom": -0.268, "structure_is_from": "the Materials Project"}, {"formula": "BiGeTe3", "space_group": "P-31m", "share_of_atoms": 0.196, "formation_energy_eV_per_atom": -0.189, "structure_is_by_analogy": true}, {"formula": "Ge", "share_of_atoms": 0.02}], "energy_above_that_mixture_meV_per_atom": 7}, "measured": ["Measured: density 7.769 g/cm³ (trigonal, from X-ray cell).", "Measured: density 7.769 g/cm³ (trigonal, calculated from lattice parameters).", "Measured: formation enthalpy -312.8 kJ/mol (powder, 298 K, EMF of concentration cells).", "Measured: formation enthalpy -312.8 kJ/mol, or -0.1907 eV/atom (powder, 298 K, EMF of concentration cells)."], "structure": {"cell": {"a": 4.37, "c": 104.72}, "sites": [["Bi", "6c", 0, 0, 0.2365], ["Bi", "6c", 0, 0, 0.2979], ["Bi", "6c", 0, 0, 0.4693], ["Ge", "3a", 0, 0, 0], ["Te", "6c", 0, 0, 0.0519], ["Te", "6c", 0, 0, 0.1164], ["Te", "6c", 0, 0, 0.1809], ["Te", "6c", 0, 0, 0.349], ["Te", "6c", 0, 0, 0.4137]], "relaxed_in": "r²SCAN+rVV10", "before_relaxation": {"source": "a guess, made by putting other elements into another crystal's structure, and relaxing or resizing it with learned potentials", "space_group": "R-3m", "cell": {"a": 4.389, "c": 107.362}, "sites": [["Bi", "6c", 0, 0, 0.2362], ["Bi", "6c", 0, 0, 0.2984], ["Bi", "6c", 0, 0, 0.4691], ["Ge", "3a", 0, 0, 0], ["Te", "6c", 0, 0, 0.051], ["Te", "6c", 0, 0, 0.1164], ["Te", "6c", 0, 0, 0.1816], ["Te", "6c", 0, 0, 0.3487], ["Te", "6c", 0, 0, 0.4144]]}}, "notes_on_the_results": {"notes": ["The values with spin–orbit coupling rest on a further run, with no atom moved. All the others leave it out. In our tests on four compounds of Pb, formation energies lay 0.12 eV per atom below measured enthalpies on average without the coupling, and 0.03 below with it. Its states at the Fermi level have no value with spin–orbit coupling, since the mesh of k-points doesn't resolve so few.", "Through their 6 Te, Bi1 and Bi3 each share edges with 9 Bi, and corners with 3 Bi (Bi–Te–Bi 180°). Through its 6 Te, Bi2 shares edges with 6 Bi and 3 Ge, and corners with 3 Ge. Through its 6 Te, Ge shares edges with 6 Bi and 6 Ge, and corners with 6 Bi.", "The strongest bonds, judged by their lengths, form layers, and the shortest contact between those is Te–Te at 3.90 Å.", "No moments survive from a start with parallel spins.", "The band gap is direct, at the zone-boundary point k = (0, 0, 1.5). Here k is in the reciprocal axes of the conventional cell.", "With spin–orbit coupling any gap is at most 0.03 eV."]}, "run_times": {"relaxation_and_ground_state": ["The learned potential PET-MAD, first guess at the structure, which DFT may not use (17 atoms): 18 s on 4 vCPUs (Intel Xeon).", "r²SCAN+rVV10 single point (17 atoms, 49 k-points, spin-polarised): 12 s on 16 vCPUs (AMD EPYC).", "r²SCAN+rVV10 single point (17 atoms, 49 k-points): 14 s on 4 vCPUs (AMD EPYC).", "r²SCAN+rVV10 relaxation, 2 runs (17 atoms): 16 s (100 k-points, 4 steps) and 18 s (49 k-points, 6 steps) on 16 vCPUs (AMD EPYC).", "r²SCAN+rVV10 single point with band energies (17 atoms, 49 k-points, bands at 35 k-points): 16 s on 16 vCPUs (AMD EPYC).", "r²SCAN+rVV10 single point with band energies (17 atoms, 49 k-points, bands at 3 k-points): 15 s on 4 vCPUs (AMD EPYC).", "r²SCAN+rVV10+SOC single point with band energies (17 atoms, 49 k-points, bands at 9 k-points): 27 s on 16 vCPUs (AMD EPYC).", "r²SCAN+rVV10+SOC single point with density of states (17 atoms, 49 k-points, 392-point k-mesh for the density of states): 7.9 min on 16 vCPUs (AMD EPYC).", "Together these used 2.6 vCPU-hours."]}}